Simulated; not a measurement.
{"formula": "MgZnF4", "space_group": "Pnc2", "property": "second-order optical susceptibility", "method": {"name": "r²SCAN perturbation theory to third order, for the electrons at low frequency with the ions held", "program": "The DFT code, with our own scripts for the figures over directions", "known_error": "In our tests on 17 crystals with gaps over 1.5 eV in r²SCAN, a main entry was typically 15% from the one measured with infrared light and at worst 3 times it, in NaNO₂, and small entries were far rougher."}, "notes": ["The response has local fields but no excitons, and keeps r²SCAN's own gap, which is about 5.5 eV on its k-mesh, though a mesh can miss the band edges.", "d is half of χ⁽²⁾, in Voigt's notation with x, y and z along a, b and c. Symmetry, and Kleinman's at low frequency, gives the entries that aren't listed, and all change sign in the inverted crystal.", "A powder's d is Kurtz and Perry's root mean square over orientations, which ignores phase matching. The largest d is a size, without its sign.", "Miller's ratio is the powder's d over the cube of the mean linear susceptibility.", "A direction in square brackets is a lattice vector's.", "The remaining notes are on the crystal's structure and ground state.", "The gap of a halide in r²SCAN is typically 25 to 35% too narrow, by our tests."], "structure": {"cell": {"a": 5.096, "b": 4.63, "c": 5.606}, "sites": [["Mg", "2a", 0, 0, 0], ["Zn", "2b", 0.5, 0, 0.3183], ["F", "4c", 0.1631, 0.2331, 0.2685], ["F", "4c", 0.3268, 0.7276, 0.5407]], "relaxed_in": "r²SCAN", "starting_structure": "a calculated one from the Alexandria database"}, "values": {"powder_d_pm_per_V": 0.07, "largest_d_with_pump_and_harmonic_polarised_alike_pm_per_V": 0.1, "light_polarised_for_that_d": "along [102]", "d_pm_per_V": {"d33": -0.1, "d32": 0.07, "d31": -0.05}, "refractive_indices_for_light_polarised": {"along a": 1.484, "along b": 1.473, "along c": 1.482}, "miller_ratio_pm_per_V": 0.039}, "measured": ["Measured on MgZnF4 (phase not stated): refractive index 1.4 (single crystal, at 589 nm, in the basal plane).", "Measured on MgZnF4 (phase not stated): refractive index 1.41 (single crystal, at 589 nm, along c)."], "ground_state": {"method": "r²SCAN", "program": "dft", "energy_above_hull_meV_per_atom": 6, "magnetic_order": "none"}, "run_times": {"this_property": ["r²SCAN DFPT Raman tensors and χ⁽²⁾ with their ground state (12 atoms, 36 k-points, 100-point k-mesh for the density and further k-points of its own for the field's response): 28 s on 16 vCPUs (AMD EPYC)."]}}